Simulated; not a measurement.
{"formula": "CrTcF6", "space_group": "C2/m", "property": "effective masses", "method": {"name": "r²SCAN+U without spin–orbit coupling or phonons, as the bare bands' conductivity masses, averaged over each edge's carriers at 300 K", "program": "The DFT code and BoltzTraP2 26.3.1", "known_error": "We have no test on magnets, whose masses depend strongly on the functional and the U."}, "notes": ["A carrier's mass is the harmonic mean over directions.", "The distance to the next band is the least at one k-point, among the states within 0.1 eV of the edge.", "A density-of-states mass is that of one band with both spins which would hold as many carriers.", "The moments are held in their order, which a real crystal may have lost at 300 K. Another order, even of nearly the same energy, can halve or double a heavy mass.", "Values are capped at 50 mₑ. A heavier mass is only rough, and the interpolation's noise can make it far too light.", "These masses can depend strongly on the U, and with the same U two codes differed by a quarter in one of our tests. Real carriers in such a crystal may hop as small polarons, which are left out.", "Coordinates of k are in the reciprocal axes of the conventional cell.", "The remaining notes are on the crystal's structure and ground state.", "r²SCAN+U can choose the wrong magnetic order, or give one to a crystal that really has none."], "caution": "Some of these results are doubtful; see the notes after them.", "values": {"electron_mass_mₑ": 1.2, "electron_masses_by_direction_mₑ": {"along b": 0.72, "along c": 0.83, "normal to the bc plane": "over 50"}, "electron_density_of_states_mass_mₑ": 1.9, "effective_density_of_conduction_states_at_300_K_per_cm3": 6.8e+19, "conduction_bottom_at": "Γ", "distance_to_the_next_conduction_band_of_its_spin_eV": 0.57, "distance_to_the_conduction_bottom_of_the_other_spin_eV": 0.97, "hole_mass_mₑ": 2.6, "hole_masses_by_direction_mₑ": {"at 4° from the normal to the bc plane": 1.3, "along b": 4.9, "at 4° from c": 5.4}, "hole_density_of_states_mass_mₑ": 5.4, "effective_density_of_valence_states_at_300_K_per_cm3": 3.1e+20, "valence_top_at": "zone-boundary point k = (1, 0, −0.5)", "distance_to_the_next_valence_band_of_its_spin_eV": 2.78, "distance_to_the_valence_top_of_the_other_spin_eV": 1.12}, "structure": {"cell": {"a": 8.975, "b": 5.589, "c": 5.112, "beta": 124.46}, "sites": [["Cr", "2a", 0, 0, 0], ["Tc", "2d", 0, 0.5, 0.5], ["F", "4i", 0.2438, 0, 0.1059], ["F", "8j", 0.067, 0.2428, 0.3147]], "relaxed_in": "r²SCAN+U (U = 1 eV on Cr)", "starting_structure": "a calculated one from the Alexandria database"}, "ground_state": {"method": "r²SCAN+U", "program": "dft", "energy_above_hull_meV_per_atom": 54, "magnetic_order": "ferrimagnetic"}, "notes_on_the_results": {"notes": ["Electrons, whose edge lies at Γ: 0.72 mₑ along b, 0.83 along c and 73 normal to the bc plane, with a harmonic mean of 1.15. Their density-of-states mass, that of one band with both spins which would hold as many carriers as all their valleys do, is 1.95 mₑ. At the edge's own wavevector, the next band of its spin lies 0.77 eV higher. Among the states within 0.1 eV of the edge, that vertical distance falls to about 0.57 eV. The other spin's edge lies about 0.97 eV higher.", "The gap of these bands, 0.12 eV, is well under HSE06's, 1.65, but HSE06 can overstate the gaps of such compounds, so either may be the nearer.", "The real crystal may be a metal, without these band edges.", "The remaining notes are on the crystal's structure and ground state.", "The crystal has moments on Tc, which has no U, and in our tests on such compounds so narrow a gap in r²SCAN+U was typically a seventh of HSE06's."]}, "run_times": {"this_property": ["r²SCAN+U single point with band energies, 5 runs (8 atoms, 384 k-points, spin-polarised): from 8 s (bands at 150 k-points) to 16 s (bands at 302 k-points) on 16 vCPUs (AMD EPYC), summing to 65 s.", "BoltzTraP2, band interpolation and Boltzmann transport (8 atoms, 2 bands, 667 irreducible k-points): 9 s on 4 vCPUs (Intel Xeon).", "Together these used 18 vCPU-minutes."]}}